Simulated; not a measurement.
{"formula": "LaCuSb", "space_group": "P-6m2", "property": "orbital make-up of the electronic states", "method": {"name": "r²SCAN, with Löwdin's projections of the states", "program": "our DFT code", "known_error": "In our tests on 61 crystals, our DFT code and VASP agreed within 0.05 eV on a centre and 1 point on a share nine times in ten, but another choice of orbitals often changes a share by 10 to 60% of itself, and typically moves a centre by 0.1 eV, or by 0.3 for an early metal's d and 0.7 for a metal's p."}, "notes": ["Our DFT code projects the states on free atoms' orbitals, made orthogonal by Löwdin's method, and our own script averages over energy, so counts and shares are approximate.", "A shell's centre is the mean energy of the middle 80% of its filled states, over all its element's atoms, and its marks are the means around their 10% and 90% points. Its count includes its share of the bonds, so a formally empty shell has one too.", "Energies are from the Fermi level, and states are counted down to −12 eV, or −17 for La 5d, Sb 5s and Sb 5p. A shell may have gaps between its marks, so its centre is a mean and needn't be a level. Weight in a distant band can pull a mark far out, and the centre too.", "Densities of states are of both spins, and are converged to about 5%, except beside narrow peaks and in dips. Those at the Fermi level are averaged over about 0.1 eV, so beside a steep edge they take in its tail.", "The rest of the states lies in shells that aren't named, such as most elements' outer s, or in no orbital, as between the atoms. Most metals' empty p shells aren't projected on, so their neighbours' counts and shares take in part of that weight.", "The d shell of La is wide enough to take in part of the neighbours' states, so its weight in the filled states and at the Fermi level can be too high.", "The f shell of La is empty in the free atom, so its count is mixed in from other states, and its weight in the filled states and at the Fermi level depends much on the projection.", "These states are calculated without spin–orbit coupling, which would split Sb 5p."], "caution": "The crystal's structure or ground state is in some doubt; see the notes after the results.", "structure": {"cell": {"a": 4.41, "c": 4.434}, "sites": [["La", "1a", 0, 0, 0], ["Cu", "1d", "1/3", "2/3", 0.5], ["Sb", "1f", "2/3", "1/3", 0.5]], "relaxed_in": "r²SCAN", "starting_structure": "a calculated one from the Alexandria database"}, "values": {"filled_shells": {"La 5d": {"electrons_per_atom": 2.2, "centre_eV": -2.18, "lower_mark_eV": null, "upper_mark_eV": -0.1}, "La 4f": {"electrons_per_atom": 0.1, "centre_eV": -2.1, "lower_mark_eV": -5.1, "upper_mark_eV": -0.2}, "Cu 3d": {"electrons_per_atom": 9.7, "centre_eV": -3.36, "lower_mark_eV": -4.1, "upper_mark_eV": -2.4}, "Sb 5s": {"electrons_per_atom": 1.5, "centre_eV": -10.03, "lower_mark_eV": -10.5, "upper_mark_eV": -7.4}, "Sb 5p": {"electrons_per_atom": 3.8, "centre_eV": -3.15, "lower_mark_eV": -5.2, "upper_mark_eV": -1.4}}, "states_at_the_fermi_level_per_eV_per_atom": 0.73, "mean_states_per_eV_per_atom_in_ranges_from_the_fermi_level": {"−1.5 to 0 eV": 0.37, "−0.3 to 0 eV": 0.86, "0 to 0.3 eV": 0.6, "0 to 1.5 eV": 0.6}, "shares_at_the_fermi_level_percent": {"La 5d": 73, "Cu 3d": 5, "Sb 5p": 4, "La 4f": 3, "the rest": 14}, "states_at_the_fermi_level_per_eV_per_atom_of_its_element": {"La 5d": 1.59, "La 4f": 0.075, "Cu 3d": 0.11, "Sb 5s": 0.007, "Sb 5p": 0.092}}, "ground_state": {"method": "r²SCAN", "program": "our DFT code", "energy_above_hull_meV_per_atom": 124, "magnetic_order": "none"}, "notes_on_the_results": {"notes": ["Part of La 5d lies far down, among the s bands, which pull its lower mark down to −7.1 eV, so that isn't given as a value.", "Within 1.5 eV of the Fermi level the density of states, per eV and atom and averaged over about 0.1 eV, is highest (1.51) at +1.35 eV. Within 1.5 eV of the Fermi level it is lowest (0.048) at −0.60 eV.", "The remaining notes are on the crystal's structure and ground state.", "Another structure of this formula, one built by analogy with a form of LaAuSb, in space group P6_3/mmc, lies 31 meV per atom below the crystal."]}, "run_times": {"this_property": ["Our DFT code, r²SCAN single point with density of states (3 atoms, 648 k-points, 4,335-point k-mesh for the density of states): 41 s on 4 vCPUs (Intel Xeon)."]}}